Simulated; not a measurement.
{"formula": "ZrAu4Ga2", "space_group": "R-3m", "property": "plasma frequency and Fermi velocity", "method": {"name": "r²SCAN", "program": "The DFT code and BoltzTraP2 26.3.1", "known_error": "In our tests on 28 metals, its plasma frequencies missed the measured ones by 13% in the median and were mostly too high, most of all in the magnets Fe and FeSn, at 1.7 and 2.6 times the measured."}, "notes": ["BoltzTraP2 interpolated the bands from 438 irreducible k-points. The sums over the Fermi surface are at 300 K, without spin–orbit coupling. The plasma frequency is Drude's, unscreened. All electrons are taken to have one mean free path λ, which isn't calculated. Correlations that make electrons heavier are left out."], "values": {"plasma_frequency_eV": 5.08, "rms_fermi_velocity_1e5_m_per_s": 6.08, "resistivity_times_mean_free_path_1e-16_ohm_m2": 12.4, "lowest_plasma_frequency_eV": 4.35, "highest_plasma_frequency_eV": 5.4, "resistivity_times_mean_free_path_along_best_axis_1e-16_ohm_m2": 11.1, "resistivity_times_mean_free_path_along_worst_axis_1e-16_ohm_m2": 16.0}, "structure": {"cell": {"a": 4.37, "c": 23.442}, "sites": [["Zr", "3a", 0, 0, 0], ["Au", "6c", 0, 0, 0.1333], ["Au", "6c", 0, 0, 0.3943], ["Ga", "6c", 0, 0, 0.246]], "relaxed_in": "r²SCAN", "starting_structure": "a calculated one from the Alexandria database"}, "ground_state": {"method": "r²SCAN", "program": "dft", "energy_above_hull_meV_per_atom": 81, "magnetic_order": "none"}, "notes_on_the_results": {"notes": ["The plasma frequency is 5.40 eV in the ab plane and 4.35 along c, with a root mean square of 5.08. On their own k-mesh, these sums have 0.49 states per eV and atom at the Fermi level.", "The resistivity times λ is 11.1 × 10⁻¹⁶ Ω m² in the ab plane and 16.0 along c, with a harmonic mean of 12.4."]}, "run_times": {"this_property": ["r²SCAN single point with band energies, 2 runs (7 atoms, 392 k-points): 19 s (bands at 66 k-points) and 30 s (bands at 169 k-points) on 4 vCPUs (Intel Xeon).", "r²SCAN single point with band energies, 3 runs (7 atoms, 392 k-points): from 7 s to 23 s (both of those: bands at 320 k-points) on 16 vCPUs, summing to 38 s.", "BoltzTraP2, band interpolation and Boltzmann transport, 3 runs (7 atoms, 6 bands): from 14 s (66 irreducible k-points) to 16 s (438 irreducible k-points) on 4 vCPUs (AMD EPYC), summing to 44 s.", "Together these used 16 vCPU-minutes."]}}